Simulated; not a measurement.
{"formula": "NaBa4B10O18ClF2", "space_group": "P2_1/c", "property": "band gap", "method": {"name": "HSE06, without phonons or spin–orbit coupling, but for the values that name the coupling", "program": "dft"}, "values": {"band_gap_eV": 6.69, "gap_type": "direct", "valence_top_at": "Γ", "conduction_bottom_at": "Γ", "least_direct_gap_eV": 6.69, "band_gap_with_spin_orbit_eV": 6.69}, "structure": {"cell": {"a": 6.74, "b": 11.453, "c": 13.118, "beta": 118.99}, "sites": [["Na", "2a", 0, 0, 0], ["Ba", "4e", 0.3023, 0.0319, 0.8034], ["Ba", "4e", 0.3595, 0.2049, 0.5309], ["B", "4e", 0.053, 0.2012, 0.1947], ["B", "4e", 0.1607, 0.7188, 0.6993], ["B", "4e", 0.2172, 0.7274, 0.5263], ["B", "4e", 0.2556, 0.0088, 0.2562], ["B", "4e", 0.4821, 0.191, 0.2877], ["O", "4e", 0.0404, 0.2487, 0.2943], ["O", "4e", 0.0549, 0.0678, 0.196], ["O", "4e", 0.0775, 0.6996, 0.5709], ["O", "4e", 0.1531, 0.7327, 0.4117], ["O", "4e", 0.2644, 0.24, 0.1989], ["O", "4e", 0.2698, 0.6091, 0.764], ["O", "4e", 0.3429, 0.695, 0.2472], ["O", "4e", 0.4455, 0.7432, 0.6023], ["O", "4e", 0.4566, 0.0672, 0.3111], ["Cl", "2c", 0, 0, 0.5], ["F", "4e", 0.3392, 0.0596, 0.0224]], "relaxed_in": "r²SCAN", "starting_structure": "a measured one from the Crystallography Open Database"}, "ground_state": {"method": "r²SCAN", "program": "dft", "energy_above_hull_meV_per_atom": 0, "band_gap_eV": 5.71, "magnetic_order": "none"}, "notes_on_the_results": {"notes": ["Spin–orbit coupling doesn't change the gap in r²SCAN on this structure, and so is taken not to change HSE06's."], "on_the_method": {"known_error": "In our tests on 19 crystals other than halides to which it gave over 6 eV, HSE06 missed the measured gap, mostly an edge of absorption, by 0.65 eV on average, and was usually too narrow."}}, "run_times": {"this_property": ["HSE06 single point with band energies (72 atoms, 12 k-points, bands at 6 k-points): 57 s on 32 vCPUs (AMD EPYC).", "r²SCAN+SOC single point with band energies (72 atoms, 12 k-points, with a search for the band edges over many further k-points): 84 s on 16 vCPUs (AMD EPYC).", "Together these used 53 vCPU-minutes.", "Of these, the runs added for a study of the band edges with spin–orbit coupling (methods run: r²SCAN+SOC) used 22 vCPU-minutes.", "A calculation may also rest on runs that weren't added for it."]}}